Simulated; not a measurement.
{"formula": "Ba2Au3AlGe4", "space_group": "P-4m2", "property": "orbital make-up of the electronic states", "method": {"name": "r²SCAN, with Löwdin's projections of the states", "program": "our DFT code", "known_error": "In our tests on 61 crystals, our DFT code and VASP agreed within 0.05 eV on a centre and 1 point on a share nine times in ten, but another choice of orbitals often changes a share by 10 to 60% of itself, and typically moves a centre by 0.1 eV, or by 0.3 for an early metal's d and 0.7 for a metal's p."}, "notes": ["Our DFT code projects the states on free atoms' orbitals, made orthogonal by Löwdin's method, and our own script averages over energy, so counts and shares are approximate.", "A shell's centre is the mean energy of the middle 80% of its filled states, over all its element's atoms, and its marks are the means around their 10% and 90% points. Its count includes its share of the bonds, so a formally empty shell has one too.", "Energies are from the Fermi level, and states are counted down to −12 eV, or −17 for Ba 5p, Al 3p, Ge 4s and Ge 4p. A shell may have gaps between its marks, so its centre is a mean and needn't be a level. Weight in a distant band can pull a mark far out, and the centre too.", "Densities of states are of both spins, and are converged to about 5%, except beside narrow peaks and in dips. Those at the Fermi level are averaged over about 0.1 eV, so beside a steep edge they take in its tail.", "The rest of the states lies in shells that aren't named, such as most elements' outer s, or in no orbital, as between the atoms. Most metals' empty p shells aren't projected on, so their neighbours' counts and shares take in part of that weight.", "The empty d shell of Ba is projected on for the shares, and not for the counts.", "The d shell of Ba is wide enough to take in part of the neighbours' states, so its weight at the Fermi level can be too high.", "These states are calculated without spin–orbit coupling, which would split Au 5d and Ba 5p."], "values": {"filled_shells": {"Ba 5p": {"electrons_per_atom": 6.0, "centre_eV": -13.49, "lower_mark_eV": -13.7, "upper_mark_eV": -12.2}, "Au 5d": {"electrons_per_atom": 9.6, "centre_eV": -5.04, "lower_mark_eV": -6.1, "upper_mark_eV": -3.4}, "Al 3p": {"electrons_per_atom": 2.1, "centre_eV": -4.32, "lower_mark_eV": -10.0, "upper_mark_eV": -1.1}, "Ge 4s": {"electrons_per_atom": 1.6, "centre_eV": -8.37, "lower_mark_eV": -10.5, "upper_mark_eV": -2.7}, "Ge 4p": {"electrons_per_atom": 3.2, "centre_eV": -3.04, "lower_mark_eV": -6.9, "upper_mark_eV": -0.6}}, "states_at_the_fermi_level_per_eV_per_atom": 0.35, "mean_states_per_eV_per_atom_in_ranges_from_the_fermi_level": {"−1.5 to 0 eV": 0.46, "−0.3 to 0 eV": 0.38, "0 to 0.3 eV": 0.3, "0 to 1.5 eV": 0.26}, "shares_at_the_fermi_level_percent": {"Ge 4p": 50, "Ba 5d": 19, "Au 5d": 11, "Ge 4s": 5, "Al 3p": 4, "the rest": 12}, "states_at_the_fermi_level_per_eV_per_atom_of_its_element": {"Ba 5d": 0.33, "Au 5d": 0.12, "Al 3p": 0.13, "Ge 4s": 0.039, "Ge 4p": 0.43}}, "structure": {"cell": {"a": 4.537, "c": 10.96}, "sites": [["Ba", "2g", 0, 0.5, 0.2538], ["Au", "1a", 0, 0, 0], ["Au", "2g", 0, 0.5, 0.625], ["Al", "1b", 0.5, 0.5, 0], ["Ge", "1c", 0.5, 0.5, 0.5], ["Ge", "1d", 0, 0, 0.5], ["Ge", "2g", 0, 0.5, 0.8671]], "relaxed_in": "r²SCAN", "starting_structure": "a calculated one from the Alexandria database"}, "ground_state": {"method": "r²SCAN", "program": "our DFT code", "energy_above_hull_meV_per_atom": 56, "magnetic_order": "none"}, "notes_on_the_results": {"notes": ["Within 1.5 eV of the Fermi level the density of states, per eV and atom and averaged over about 0.1 eV, is highest (0.62) at −1.45 eV. Within 1.5 eV of the Fermi level it is lowest (0.18) at +1.05 eV."]}, "run_times": {"this_property": ["Our DFT code, r²SCAN single point with density of states, 2 runs (10 atoms, 256 k-points, 1,350-point k-mesh for the density of states): 30 to 31 s each on 16 vCPUs (AMD EPYC).", "Of these, the runs added for the analysis of the shells (methods run: r²SCAN) used 8.0 vCPU-minutes.", "Of these, the runs added for the analysis of the Fermi level (methods run: r²SCAN) used 8.3 vCPU-minutes.", "A calculation may also rest on runs that weren't added for it."]}}